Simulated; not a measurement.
{"series": "Core levels after a step on bare W(110): SiH₄ loses one H after another, the first as it arrives from the gas", "what_changes": "the number of ligands already lost", "about": "These values are gathered from the members' own records, and the series may have further members that aren't given here. A pair of members is compared in the methods that have both. The methods disagree on it if two put it in opposite orders, each by more than any stated margin, and it's otherwise too close to tell if one is within that margin. Signs are counted likewise. A percentage is null where the mean size is within the margin. Agreement between methods doesn't show that they're right.", "quantities": [{"quantity": "Si 2p3/2 binding energy from the Fermi level, in eV", "methods_and_checks": ["Plane-wave PAW DFT in VASP 6.6.1, as the difference of total energies with and without a core hole, corrected on a surface for the hole's periodic images. Each functional takes the same structure, which r²SCAN+rVV10 in our DFT code relaxed, mostly from a learned potential's proposal. Each element's binding energies are tied to one measured line, so the functionals' agreement on their size shows little, and it's their changes between members that test them. The runs have a frozen core, and on our test molecules r²SCAN's 2p shifts of Al, Si, P and S were on average 6 to 7% larger than all-electron PySCF's, by up to 0.6 eV, and some metals' were off by as large a share or more. A small shift whose initial- and final-state parts nearly cancel can be off by a larger one. A member with unlike atoms of an element gives the sort that its note names. Unless the quantity names an element, that atom can be of another element from one member to the next, as the one that binds comes first. Outside metals each face has its own zero, its vacuum level, so a change of binding energy between faces includes that of their potentials, and spectra wouldn't show it as it stands. Members can differ in their site and coverage, and their own records have the known errors."], "members": [{"member": "0", "note": "2p3/2 of Si in SiH3, bonded to 3 H, and to 3 W of the surface; its sort is unchecked against measurements", "r²SCAN": 99.67, "RPBE": 99.72, "PBEsol": 99.76}, {"member": "1", "note": "2p3/2 of Si in SiH2, bonded to 2 H, and to 4 W of the surface; its sort is unchecked against measurements", "r²SCAN": 99.24, "RPBE": 99.31, "PBEsol": 99.4}, {"member": "2", "note": "2p3/2 of Si in SiH, bonded to H, and to 4 W of the surface; its sort is unchecked against measurements", "r²SCAN": 98.61, "RPBE": 98.72, "PBEsol": 98.84}], "agreement": {"margin": 0.1, "all methods": {"on_each_member's_sign": {"agree": 3, "disagree": 0}, "on_each_pair's_order": {"agree": 3, "disagree": 0}}, "RPBE against r²SCAN": {"on_each_member's_sign": {"agree": 3, "disagree": 0}, "on_each_pair's_order": {"agree": 3, "disagree": 0}, "mean_difference": 0.0767, "mean_absolute_difference_as_percent_of_the_mean_size": 0.1, "mean_absolute_difference_in_changes_between_members_as_percent_of_their_mean_size": 5.7}, "PBEsol against r²SCAN": {"on_each_member's_sign": {"agree": 3, "disagree": 0}, "on_each_pair's_order": {"agree": 3, "disagree": 0}, "mean_difference": 0.16, "mean_absolute_difference_as_percent_of_the_mean_size": 0.2, "mean_absolute_difference_in_changes_between_members_as_percent_of_their_mean_size": 13.2}}}, {"quantity": "shift from the substrate's own line, of a surface atom that the species has changed, in eV", "methods_and_checks": ["Plane-wave PAW DFT in VASP 6.6.1, as the difference of total energies with and without a core hole, corrected on a surface for the hole's periodic images. Each functional takes the same structure, which r²SCAN+rVV10 in our DFT code relaxed, mostly from a learned potential's proposal. Each element's binding energies are tied to one measured line, so the functionals' agreement on their size shows little, and it's their changes between members that test them. The runs have a frozen core, and on our test molecules r²SCAN's 2p shifts of Al, Si, P and S were on average 6 to 7% larger than all-electron PySCF's, by up to 0.6 eV, and some metals' were off by as large a share or more. A small shift whose initial- and final-state parts nearly cancel can be off by a larger one. A member with unlike atoms of an element gives the sort that its note names. Unless the quantity names an element, that atom can be of another element from one member to the next, as the one that binds comes first. Outside metals each face has its own zero, its vacuum level, so a change of binding energy between faces includes that of their potentials, and spectra wouldn't show it as it stands. Members can differ in their site and coverage, and their own records have the known errors."], "members": [{"member": "0", "note": "4f7/2 of surface W bonded to H and 10 W, and to Si of the species; its sort is unchecked against measurements", "r²SCAN": -0.29, "RPBE": -0.28, "PBEsol": -0.29}, {"member": "1", "note": "4f7/2 of surface W bonded to H and 10 W, and to Si of the species; its sort is unchecked against measurements", "r²SCAN": -0.22, "RPBE": -0.22, "PBEsol": -0.23}, {"member": "2", "note": "4f7/2 of surface W bonded to 10 W, and to Si of the species; its sort is unchecked against measurements", "r²SCAN": -0.36, "RPBE": -0.35, "PBEsol": -0.34}], "agreement": {"margin": 0.1, "all methods": {"on_each_member's_sign": {"agree": 3, "disagree": 0}, "on_each_pair's_order": {"agree": 1, "disagree": 0, "too_close_to_tell": 2}}, "RPBE against r²SCAN": {"on_each_member's_sign": {"agree": 3, "disagree": 0}, "on_each_pair's_order": {"agree": 1, "disagree": 0, "too_close_to_tell": 2}, "mean_difference": 0.00667, "mean_absolute_difference_as_percent_of_the_mean_size": 2.3, "mean_absolute_difference_in_changes_between_members_as_percent_of_their_mean_size": null}, "PBEsol against r²SCAN": {"on_each_member's_sign": {"agree": 3, "disagree": 0}, "on_each_pair's_order": {"agree": 1, "disagree": 0, "too_close_to_tell": 2}, "mean_difference": 0.00333, "mean_absolute_difference_as_percent_of_the_mean_size": 3.4, "mean_absolute_difference_in_changes_between_members_as_percent_of_their_mean_size": null}}}]}